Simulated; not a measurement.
{"formula": "Ag2Cr3NbS8", "space_group": "P222_1", "property": "Bader charges", "method": {"name": "r²SCAN, with Bader's analysis of the density", "program": "our DFT code", "known_error": "In our tests on over 100 crystals, our DFT code's and VASP's mean charges of an element differed by 0.01 e in the median, and by about 0.3 e at most, in perchlorates, where our DFT code's match a calculation with all the electrons."}, "notes": ["A Bader charge is not an oxidation state: in a salt it's usually smaller, and in an alloy it also counts how the atoms share the space.", "Our own script averages the atoms' charges, and gives any maximum of the density on a bond between two like atoms of a non-metal or metalloid to those atoms.", "The remaining notes are on the crystal's structure and ground state.", "r²SCAN can choose the wrong magnetic order, or give one to a crystal that really has none."], "caution": "The crystal's structure or ground state is in some doubt; see the notes after the results.", "structure": {"cell": {"a": 7.217, "b": 7.299, "c": 10.254}, "sites": [["Ag", "4e", 0.2332, 0.2407, 0.3776], ["Cr", "2a", 0.2544, 0, 0], ["Cr", "2b", 0.2567, 0.5, 0], ["Cr", "2c", 0, 0.7513, 0.25], ["Nb", "2d", 0.5, 0.7299, 0.25], ["S", "4e", 0.0391, 0.2514, 0.9837], ["S", "4e", 0.2441, 0.4833, 0.7622], ["S", "4e", 0.25, 0.0282, 0.7636], ["S", "4e", 0.4816, 0.2491, 0.989]], "relaxed_in": "r²SCAN", "starting_structure": "a calculated one from the Materials Project"}, "values": {"mean_charges_e": {"Ag": 0.49, "Cr": 1.41, "Nb": 2.09, "S": -0.91}, "mean_basin_volumes_Å3": {"Ag": 20.8, "Cr": 10.0, "Nb": 12.1, "S": 23.3}}, "ground_state": {"method": "r²SCAN", "program": "our DFT code", "energy_above_hull_meV_per_atom": 10, "magnetic_order": "antiferromagnetic"}, "notes_on_the_results": {"notes": ["The remaining notes are on the crystal's structure and ground state.", "Calculated moments can open a gap as narrow as this crystal's in one that is really a metal, as r²SCAN's do in TaSe₂, though a real gap may also be wider."]}, "run_times": {"this_property": ["Our DFT code, r²SCAN single point with Bader charges (56 atoms, 36 k-points, spin-polarised): 2.2 min on 16 vCPUs (AMD EPYC)."]}}